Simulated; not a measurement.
{"formula": "C14H6F8Si", "space_group": "C2/c", "property": "band gap", "method": {"name": "HSE06, without phonons or spin–orbit coupling, but for the values that name the coupling", "program": "dft", "known_error": ""}, "notes": ["Coordinates of k are in the reciprocal axes of the conventional cell."], "structure": {"cell": {"a": 10.156, "b": 17.791, "c": 7.226, "beta": 102.03}, "sites": [["Si", "4e", 0, 0.1912, 0.25], ["C", "8f", 0.0662, 0.2504, 0.4603], ["C", "8f", 0.0672, 0.0427, 0.2248], ["C", "8f", 0.1184, 0.1158, 0.2041], ["C", "8f", 0.1471, 0.0181, 0.6966], ["C", "8f", 0.1818, 0.4361, 0.8784], ["C", "8f", 0.229, 0.4924, 0.3534], ["C", "8f", 0.2404, 0.1247, 0.1531], ["H", "8f", 0.0148, 0.2851, 0.0077], ["H", "8f", 0.1078, 0.217, 0.5851], ["H", "8f", 0.1444, 0.2881, 0.4314], ["F", "8f", 0.0666, 0.4272, 0.936], ["F", "8f", 0.1127, 0.09, 0.7137], ["F", "8f", 0.1569, 0.4328, 0.3825], ["F", "8f", 0.2131, 0.3062, 0.8712]], "relaxed_in": "r²SCAN+rVV10", "starting_structure": "a measured one from the Crystallography Open Database"}, "values": {"band_gap_eV": 3.73, "gap_type": "direct", "valence_top_at": "zone-boundary point k = (0, 1, 0)", "conduction_bottom_at": "zone-boundary point k = (0, 1, 0)", "least_direct_gap_eV": 3.73, "band_gap_with_spin_orbit_eV": 3.73}, "ground_state": {"method": "r²SCAN+rVV10", "program": "dft", "energy_above_hull_meV_per_atom": 508, "band_gap_eV": 3.03, "magnetic_order": "none"}, "notes_on_the_results": {"notes": ["The valence bands are as high at Γ, to within 0.01 eV.", "Spin–orbit coupling doesn't change the gap in r²SCAN on this structure, and so is taken not to change HSE06's.", "The remaining notes are on the crystal's structure and ground state.", "Its volume ends 6% smaller than in the measured structure from which it began. The calculation leaves out thermal and zero-point expansion."]}, "run_times": {"this_property": ["HSE06 single point with band energies (58 atoms, 12 k-points, bands at 3 k-points): 23 s on 16 vCPUs (AMD EPYC).", "r²SCAN single point, 2 runs (58 atoms): 5 s (16 k-points) and 11 s (75 k-points) on 16 vCPUs (AMD EPYC).", "r²SCAN single point with band energies, 2 runs (58 atoms, 16 k-points): 7 s (bands at 10 k-points) and 15 s (bands at 49 k-points) on 16 vCPUs (AMD EPYC).", "r²SCAN+SOC single point with band energies (58 atoms, 16 k-points, with a search for the band edges over many further k-points): 19 s on 16 vCPUs (AMD EPYC).", "Together these used 21 vCPU-minutes.", "Of these, the runs added for a study of the band edges with spin–orbit coupling (methods run: r²SCAN, r²SCAN+SOC) used 15 vCPU-minutes.", "A calculation may also rest on runs that weren't added for it."]}}